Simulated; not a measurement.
{"formula": "La2CoAlO6", "space_group": "R-3", "property": "Seebeck coefficient against doping and temperature", "of": {"carriers": "holes"}, "method": {"name": "Boltzmann equation at a constant relaxation time, on r²SCAN+U's bands with spin–orbit coupling", "program": "The DFT code and BoltzTraP2 26.3.1", "known_error": "In our only tests with gaps over 1 eV in r²SCAN, on three oxides and TiCoSb, whose gaps reach 2.2 eV, it fell short of all 14 measured coefficients, typically by a third."}, "notes": ["BoltzTraP2 interpolated the bands from 435 k-points that symmetry leaves distinct, and misses further points near the edges by about 1 meV.", "Each mass is that of one parabolic band with as many holes and the same conductivity or Seebeck coefficient.", "The values without an axis are for grains of all orientations side by side.", "While one sign of carrier conducts, the coefficient depends on how the relaxation time changes with energy, and not on its length. The second set of values has scattering in proportion to the density of states, which in doped crystals missed measurements by more, nearly always falling short, and sometimes had the wrong sign.", "Doping only moves the Fermi level in the static crystal's bands, which is crude at 10²¹ per cm³. Phonon drag and polarons are left out, and whether the crystal can be so doped or so heated isn't calculated.", "The remaining notes are on the crystal's structure and ground state.", "In a compound of low-spin Fe, Co or Ni without moments, the gap in r²SCAN+U can be too wide as well as too narrow."], "caution": "Some of these results are doubtful; see the notes after them.", "values": {"net_doping_per_cm3": [1e+18, 1e+19, 1e+20, 1e+21], "seebeck_coefficient_microvolt_per_K": {"300 K": [792, 593, 396, 206], "600 K": [869, 671, 472, 276], "900 K": [900, 702, 504, 306]}, "seebeck_coefficient_with_scattering_by_density_of_states_microvolt_per_K": {"300 K": [736, 538, 341, 153], "600 K": [826, 628, 430, 236], "900 K": [875, 677, 478, 282]}, "seebeck_coefficient_by_axis_microvolt_per_K": {"a": {"300 K": [803, 605, 407, 216], "600 K": [877, 679, 480, 283], "900 K": [905, 707, 509, 310]}, "c": {"300 K": [777, 579, 381, 191], "600 K": [856, 658, 460, 264], "900 K": [892, 694, 496, 298]}}, "conductivity_over_relaxation_time_1e18_per_ohm_m_s": {"300 K": [0.0066, 0.066, 0.66, 6.3], "600 K": [0.0051, 0.051, 0.51, 5.0], "900 K": [0.0041, 0.041, 0.41, 4.0]}, "conductivity_over_relaxation_time_by_axis_1e18_per_ohm_m_s": {"a": {"300 K": [0.0057, 0.057, 0.56, 5.5], "600 K": [0.0048, 0.048, 0.47, 4.7], "900 K": [0.0039, 0.039, 0.39, 3.8]}, "c": {"300 K": [0.0086, 0.086, 0.86, 7.9], "600 K": [0.0059, 0.059, 0.59, 5.6], "900 K": [0.0045, 0.045, 0.45, 4.4]}}, "fermi_level_below_the_valence_band_top_eV": {"300 K": [-0.18, -0.12, -0.06, 0.01], "600 K": [-0.41, -0.29, -0.17, -0.05], "900 K": [-0.67, -0.49, -0.31, -0.13]}, "conductivity_mass_in_electron_masses": {"300 K": [4.2, 4.2, 4.3, 4.5], "600 K": [5.5, 5.5, 5.5, 5.7], "900 K": [6.8, 6.8, 6.9, 7.0]}, "seebeck_mass_in_electron_masses": {"300 K": [10, 10, 10, 10], "600 K": [9.2, 9.2, 9.2, 9.0], "900 K": [7.8, 7.8, 7.8, 7.7]}, "highest_power_factor_over_relaxation_time_1e10_W_per_m_K2_s": {"300 K": 27, "600 K": 38, "900 K": 38}, "doping_at_that_power_factor_per_cm3": {"300 K": 1e+21, "600 K": 1e+21, "900 K": 1e+21}, "seebeck_coefficient_at_that_power_factor_microvolt_per_K": {"300 K": 206, "600 K": 276, "900 K": 306}, "gap_of_these_bands_eV": 2.66}, "structure": {"cell": {"a": 5.379, "c": 13.082}, "sites": [["La", "6c", 0, 0, 0.2498], ["Co", "3a", 0, 0, 0], ["Al", "3b", 0, 0, 0.5], ["O", "18f", 0.002, 0.4641, 0.2495]], "relaxed_in": "r²SCAN+U (U = 2.3 eV on Co)", "starting_structure": "a calculated one from the Alexandria database"}, "ground_state": {"method": "r²SCAN+U", "program": "dft", "energy_above_hull_meV_per_atom": 0, "magnetic_order": "none"}, "notes_on_the_results": {"notes": ["The bands have a gap of 2.66 eV, against a gap of 2.67 eV without spin–orbit coupling. r²SCAN+U puts empty f bands too low and filled ones too high, so these results would be unreliable if the narrow f bands of La lay near a band edge, which this calculation doesn't tell.", "Within 0.3 eV of their top, the valence bands have maxima at the zone-boundary point k = (0, 0.5, 1) (one valley), at the zone-boundary point k = (0, 0.5, 1) (one valley), at the zone-boundary point k = (0, 0.5, 1) (one valley), at the zone-boundary point k = (0, 0.5, 1) (one valley, 0.10 eV lower) and further off at other points. Here k is in the reciprocal axes of the conventional cell. Valleys with a barrier of under 15 meV between them count as one.", "The highest power factor is sought among the dopings of 10¹⁷ to 10²¹ per cm³ that give the coefficient the carriers' own sign, and leave the Fermi level within 0.5 eV of the gap. At 300, 600 and 900 K it is still rising at one of those limits.", "The remaining notes are on the crystal's structure and ground state.", "In its magnetic order, a distortion shifts atoms by up to 0.02 Å, which is averaged out in the structure that is given."]}, "run_times": {"this_property": ["r²SCAN+U+SOC single point with band energies, 2 runs (10 atoms, 108 k-points): 39 s (bands at 172 k-points) and 53 s (bands at 287 k-points) on 16 vCPUs (Intel Xeon).", "BoltzTraP2, band interpolation and Boltzmann transport (10 atoms, 11 bands, 435 irreducible k-points): 9 s on 4 vCPUs (AMD EPYC).", "BoltzTraP2, band interpolation and search for valleys (10 atoms, 11 bands, 435 irreducible k-points): 4 s on 4 vCPUs (AMD EPYC).", "Together these used 25 vCPU-minutes."]}}